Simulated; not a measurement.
{"material": "BiClTe on SnS₂", "family": "stacked monolayers of unlike semiconductors", "design": {"first": "SnS2", "second": "BiClTe"}, "what": "The band offsets of one monolayer on another. The barrier for an electron is the second sheet's conduction edge less the first's, and for a hole the first's valence edge less the second's. Where a sheet's two faces are of different elements, the one named last faces the other sheet. A polar sheet's free structure may be given either way up. No sheet's stability was tested. Structures are Cartesian, in Å.", "method": "The programs are VASP 6.6.1 (our patched build r9) and our DFT code, both without spin polarisation. Each free sheet is relaxed in r²SCAN+rVV10 in VASP, within its structure type, after a rough relaxation in PBEsol. Its band edges against the vacuum are from HSE06 in VASP, plus a shift by spin–orbit coupling. Its r²SCAN edges, which are given for comparison, are also VASP's, without the coupling. For SnS₂, the spin–orbit shift is from r²SCAN in VASP. For BiClTe, the spin–orbit shift is the difference between HSE06's bands with and without the coupling, in our DFT code. That sheet's bands are then interpolated onto a finer k-mesh, with the help of r²SCAN's bands with the coupling, also from our DFT code. The rise in the vacuum level across BiClTe is from HSE06 in VASP, plus what the coupling adds to it in our DFT code's HSE06. A slightly strained common cell gives the spacing, the binding and the dipole that joining makes, which is added to the offsets. The stack is relaxed in r²SCAN+rVV10 in VASP, with no dipole correction. Its binding and dipole are from single points in r²SCAN+rVV10 in our DFT code, with a dipole correction and without spin–orbit coupling. The common cell stands for a twisted or incommensurate stack, on which the spacing and binding depend. The sheets' mixing of states and screening of each other are left out, as are excitons, and an alloy is one ordered cell. The check against measurements used only VASP, with spin–orbit shifts from r²SCAN, so the steps in our DFT code are untested against measurement.", "check_against_measurements": {"summary": "No barrier for electrons was scored against a measurement in this family. Five between dichalcogenides of Mo, W or Pt were missed by 0.07 eV on average (Baranowski 2017, Li 2021, Catanzaro 2023, Zhao 2024, Zhang 2025). The one that was found for another sheet, from MoS₂ into BN, is converted from two measurements for holes that disagree (Xing 2020, Huberich 2026), and the calculation is 1.3 eV under their mean. The barrier for holes failed its check, mostly through doubtful measurements that it missed by up to 2.8 eV, as from WSe₂ into SnS₂ (Zribi 2019). It was 0.4 to 0.5 eV too small into BN from three dichalcogenides (Ulstrup 2019, Sushko 2020, Magorrian 2022), and 0.4 too large from MoSe₂ into PbI₂ (Xiao 2020). From WS₂ into GaS it is 0.97 eV, against 0.58 for stoichiometric GaS and 0.92 for a sulphur-poor film (Lu 2021). The least change below is a guess from those misses. No binding energy was checked.", "properties": {"barrier for electrons": {"bar": "unchecked", "least_change_taken_as_resolved": "0.6 eV"}}, "failed": {"barrier for holes": "an error in a change of 1.12 eV, against a bar of 0.35 and 1.07 for predicting no change, mostly through three doubtful measurements among nine"}}, "caution": "Some of these results are doubtful; see the notes after them.", "first": {"name": "SnS2", "formula": "SnS2", "structure_type": "octahedra, like CdI₂", "edges_against_the_facing_vacuum_eV": {"r2SCAN": {"valence": -7.094, "conduction": -5.125}, "HSE06": {"valence": -7.396, "conduction": -4.936}, "HSE06_with_spin_orbit_shift": {"valence": -7.391, "conduction": -4.934}}, "edges_in_this_cell's_zone": ["0.28 Å⁻¹ from Γ", "M"], "gap_eV": 2.457, "least_direct_gap_eV": 2.74, "vacuum_rise_from_far_to_facing_side_eV": 0.0, "before_relaxing": {"symbols": ["S", "Sn", "S"], "cell": [[3.4892, 0.0, 0.0], [-1.7446, 3.021736, 0.0], [0.0, 0.0, 16.753491]], "positions": [[-0.0, 2.014491, 7.0], [0.0, 0.0, 8.376745], [1.7446, 1.007245, 9.753491]]}, "relaxed": {"symbols": ["S", "Sn", "S"], "cell": [[3.656027, 0.0, 0.0], [-1.828014, 3.166213, 0.0], [0.0, 0.0, 16.933342]], "positions": [[-0.0, 2.110808, 7.0], [-0.0, 0.0, 8.466671], [1.828014, 1.055404, 9.933342]]}}, "second": {"name": "BiClTe", "formula": "BiTeCl", "structure_type": "octahedra, like CdI₂", "edges_against_the_facing_vacuum_eV": {"r2SCAN": {"valence": -6.131, "conduction": -3.958}, "HSE06": {"valence": -6.347, "conduction": -3.876}, "HSE06_with_spin_orbit_shift": {"valence": -5.883, "conduction": -4.546}}, "edges_in_this_cell's_zone": ["Γ", "Γ"], "gap_eV": 1.337, "least_direct_gap_eV": 1.337, "vacuum_rise_from_far_to_facing_side_eV": -1.3, "before_relaxing": {"symbols": ["Cl", "Bi", "Te"], "cell": [[3.7752, 0.0, 0.0], [-1.8876, 3.269419, 0.0], [0.0, 0.0, 17.550974]], "positions": [[0.0, 2.179613, 7.0], [0.0, 0.0, 8.489593], [1.8876, 1.089806, 10.550974]]}, "relaxed": {"symbols": ["Cl", "Bi", "Te"], "cell": [[4.247868, 0.0, 0.0], [-2.123934, 3.678762, 0.0], [0.0, 0.0, 17.38931]], "positions": [[-0.0, 2.452508, 7.0], [-0.0, 0.0, 8.623537], [2.123934, 1.226254, 10.38931]]}}, "alignment": "type II, with electrons in SnS₂ and holes in BiClTe, 1.00 eV apart", "barriers_from_first_into_second_eV": {"electron": 0.34, "hole": -1.46}, "stack": {"principal_strains": [[0.0031, 0.0031], [-0.0031, -0.0031]], "spacing_A": 3.594, "rigid_binding_meV_per_A2": 11.38, "rise_of_second_sheet_by_the_dipole_eV": -0.047, "before_relaxing": {"symbols": ["S", "Sn", "S", "S", "Sn", "S", "S", "Sn", "S", "S", "Sn", "S", "Cl", "Bi", "Te", "Cl", "Bi", "Te", "Cl", "Bi", "Te"], "cell": [[7.334824, 0.0, 0.0], [-3.667412, 6.352145, 0.0], [0.0, 0.0, 23.814652]], "positions": [[0.0, 2.117381, 7.0], [0.0, 0.0, 8.466671], [1.833707, 1.05869, 9.933342], [-1.833706, 5.293453, 7.0], [-1.833706, 3.176072, 8.466671], [1e-06, 4.234763, 9.933342], [3.667412, 2.117381, 7.0], [3.667412, 0.0, 8.466671], [5.501119, 1.05869, 9.933342], [1.833706, 5.293453, 7.0], [1.833706, 3.176072, 8.466671], [3.667413, 4.234763, 9.933342], [2.754941, 0.17, 16.814652], [3.977412, 2.287382, 15.191115], [1.532471, 2.287382, 13.425342], [-0.912471, 2.287382, 16.814652], [0.31, 4.404763, 15.191115], [-2.134941, 4.404763, 13.425342], [2.754941, 4.404763, 16.814652], [0.31, 0.17, 15.191115], [5.199883, 0.17, 13.425342]]}, "relaxed": {"symbols": ["S", "Sn", "S", "S", "Sn", "S", "S", "Sn", "S", "S", "Sn", "S", "Cl", "Bi", "Te", "Cl", "Bi", "Te", "Cl", "Bi", "Te"], "cell": [[7.334824, 0.0, 0.0], [-3.667412, 6.352145, 0.0], [0.0, 0.0, 23.923568]], "positions": [[0.002527, 2.118329, 7.000018], [0.000419, -0.000288, 8.460391], [1.835617, 1.051904, 9.928458], [-1.834165, 5.290785, 7.0], [5.501458, 3.176379, 8.461599], [0.001446, 4.235186, 9.934796], [3.666208, 2.117375, 7.00029], [3.666815, -0.000628, 8.461262], [5.50352, 1.065987, 9.924362], [1.832855, 5.295268, 7.000209], [1.833593, 3.176812, 8.462546], [3.66165, 4.234225, 9.931369], [2.753601, 0.172373, 16.92307], [3.976942, 2.287359, 15.297906], [1.530723, 2.293291, 13.522897], [-0.914596, 2.284224, 16.923568], [0.310532, 4.405197, 15.296765], [-2.13052, 4.405461, 13.520552], [2.757833, 4.404852, 16.922597], [0.310139, 0.169941, 15.29669], [5.197526, 0.163121, 13.526579]]}}, "notes_on_the_results": {"warnings": ["One barrier is too near zero for this method to settle the type of alignment."]}, "run_times": ["HSE06 bands of a free sheet in our DFT code, on 12×12 k-points (3 atoms): 20 s on 16 vCPUs (Intel Xeon).", "HSE06 bands of a free sheet with spin–orbit coupling in our DFT code, on 12×12 k-points (3 atoms): 348 s on 16 vCPUs (Intel Xeon).", "r²SCAN bands of a free sheet with spin–orbit coupling in our DFT code, on 24×24 k-points (3 atoms): 67 s on 16 vCPUs (AMD EPYC).", "single point in r²SCAN+rVV10, in our DFT code, 3 runs (9 to 21 atoms): 15 to 47 s each on 8 vCPUs (AMD EPYC, Intel Xeon)."]}